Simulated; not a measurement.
{"material": "amorphous Al₅₆B₂₂Y₂₂ oxide", "nominal_atomic_percent": {"Al": 22.4, "B": 8.8, "O": 60.0, "Y": 8.8}, "how_its_cells_were_made": "The learned potential PET-MAD-S 1.6 cooled 6 melts of about 100 atoms (starting temperature 3800 to 4200 K) at 100 to 120 K/ps, with its pressure corrected to DFT's, to 45% of their starting temperature, and then to 300 K in a few ps. VASP, in r²SCAN+rVV10 without spin, then relaxed each glass's atoms and volume at 0 K. Springs kept the hot anions from pairing. So fast a quench leaves more disorder than a real glass has, and the composition may really crystallise or unmix.", "cell": "Number 4 of 6. One cell's values scatter about the glass's.", "atoms_in_the_cell": {"Al": 23, "B": 9, "O": 60, "Y": 8}, "structure": {"method": "A learned potential's quench, last relaxed in r²SCAN+rVV10 by our DFT code.", "cubic_cell_side_angstrom": 10.49, "positions_angstrom": {"Al": [[5.9, 6.62, 9.15], [9.54, 0.16, 2.28], [7.87, 6.1, 4.5], [5.64, 3.15, 0.8], [6.87, 0.01, 5.42], [1.37, 4.39, 3.11], [7.2, 0.18, 8.39], [1.27, 0.79, 8.19], [1.38, 3.21, 0.36], [6.67, 5.41, 1.6], [3.7, 3.64, 4.99], [0.63, 7.54, 6.93], [4.11, 0.53, 4.47], [3.73, 8.12, 0.2], [7.8, 7.93, 6.93], [1.97, 9.33, 4.35], [6.55, 0.53, 2.39], [3.85, 0.87, 1.0], [1.71, 0.95, 2.64], [4.34, 1.4, 7.16], [3.67, 5.63, 2.37], [6.43, 4.94, 6.53], [0.53, 1.43, 5.19]], "B": [[3.43, 3.09, 9.42], [0.88, 0.58, 0.01], [8.64, 8.42, 3.73], [6.28, 2.69, 8.41], [9.86, 4.87, 1.5], [1.48, 5.11, 5.81], [4.31, 6.12, 5.23], [1.1, 8.53, 9.58], [5.92, 9.68, 0.34]], "O": [[7.34, 3.73, 1.57], [5.81, 1.36, 8.22], [8.96, 4.21, 8.67], [9.33, 6.07, 1.2], [2.05, 0.56, 0.84], [7.55, 9.0, 4.39], [6.67, 3.31, 7.26], [10.31, 3.01, 5.17], [0.99, 1.89, 9.64], [5.82, 0.26, 3.93], [1.89, 5.74, 1.97], [6.34, 9.42, 1.63], [1.44, 8.56, 5.78], [6.42, 3.15, 9.69], [7.23, 7.48, 8.48], [9.16, 8.97, 2.59], [6.85, 6.15, 0.05], [4.49, 9.79, 0.22], [10.15, 0.67, 0.74], [4.14, 6.49, 3.95], [10.0, 4.4, 2.77], [10.45, 1.06, 3.48], [10.39, 7.87, 10.01], [10.35, 4.09, 0.44], [9.44, 7.45, 7.22], [1.52, 2.78, 2.08], [7.89, 1.46, 5.34], [5.05, 10.4, 6.26], [7.8, 4.47, 5.21], [6.83, 6.32, 3.08], [3.9, 2.38, 10.48], [4.22, 2.08, 5.46], [3.72, 9.18, 4.49], [3.18, 4.13, 3.44], [1.3, 9.42, 2.78], [4.94, 4.85, 5.46], [2.45, 4.15, 6.13], [4.31, 7.41, 9.19], [3.87, 6.82, 6.29], [9.16, 7.24, 4.16], [2.04, 8.31, 0.19], [2.92, 0.47, 7.7], [8.12, 1.18, 2.3], [1.08, 5.38, 4.58], [3.84, 3.01, 8.13], [8.42, 1.39, 8.62], [4.97, 4.68, 1.47], [5.48, 5.4, 8.0], [5.58, 1.5, 1.38], [1.2, 5.86, 6.94], [0.22, 1.11, 6.87], [0.88, 10.05, 9.43], [6.76, 9.83, 9.83], [2.52, 4.11, 9.76], [6.94, 6.7, 5.93], [3.52, 0.86, 2.76], [1.66, 8.1, 8.29], [4.27, 7.28, 1.63], [7.46, 9.68, 6.95], [2.06, 0.65, 4.71]], "Y": [[3.27, 5.37, 7.95], [8.65, 2.71, 10.28], [3.47, 8.88, 6.96], [8.62, 2.87, 3.74], [5.44, 8.19, 3.32], [0.51, 7.59, 1.68], [8.94, 2.8, 6.94], [8.92, 6.34, 9.4]]}}, "density": {"method": "The volume that VASP's r²SCAN+rVV10 gave after the learned potential's quench.", "known_error": "It was 4% from the measured density (root mean square) in 45 oxide glasses and dense films.", "g_per_cm3": 3.44}, "thermal_conductivity": {"method": "Calculated by the harmonic theory of Allen and Feldman, in r²SCAN+rVV10 without spin, by our plane-wave PAW DFT code. That relaxed the cell's atoms again at its volume, to 0.003 eV/Å, and found its force constants by perturbation theory, at 500 eV and Γ. They were interpolated to 4×4×4 wavevectors, with the long-ranged forces of the Born charges. A mode's diffusivity sums its couplings to the others by the heat flux, and we gave that sum's delta function a Gaussian's standard deviation of 1.5 meV, which is four spacings of the lower half of the modes. The modes have Bose–Einstein statistics, and the structure is frozen at every temperature. Anharmonicity, the long free paths of sound waves, any electrons' heat and a film's interfaces are left out.", "known_error": "It usually reads low, and it failed its check on films. For about 55 bulk oxide glasses at room temperature, it gave a median 0.8 of the measured value, and 0.65 to 1.1 for eight in ten. About a quarter of those were measured as diffusivities, which we multiplied by our own heat capacities. For 19 oxide and nitride films the median was 0.8 too, but that range was 0.5 to 1.6, and it predicted the changes between one laboratory's films no better than assuming none. In–Zn and In–Ga–Zn oxides read 0.45 to 0.75, and no oxide of Hf or Zr could be checked. Other temperatures are nearly unchecked, and the cold values can be much lower still, as Si₃N₄'s was at 100 K.", "at_300_k_w_per_m_k": 1.03, "along_x_y_and_z_at_300_k_w_per_m_k": [0.927, 0.969, 1.19], "by_temperature_w_per_m_k": {"100 K": 0.456, "150 K": 0.674, "200 K": 0.832, "250 K": 0.946, "300 K": 1.03, "400 K": 1.13, "500 K": 1.19, "600 K": 1.23}}, "dielectric_response": {"method": "Perturbation theory in r²SCAN+rVV10 by our DFT code, on a shifted 2×2×2 mesh, with the ions' part from the harmonic modes at Γ. One soft mode can dominate that part in a cell.", "known_error": "These weren't themselves checked against measurements. In 356 oxide cells both constants were a median 2% above those of a method in VASP, whose static constant erred by about 25% against measured oxides. That one was 1.6 to 1.8 times too high for five of nine films with much La or Zr, and only 0.4 to 0.6 of the four highest measured constants, those of Nb₂O₅, SrTa₂O₆, LaLuO₃ and a bismuth borate.", "electronic_dielectric_constant": 2.93, "static_dielectric_constant": 9.01, "mean_born_charges_e": {"Al": 2.76, "B": 2.23, "O": -1.87, "Y": 3.59}}, "run_times": ["r²SCAN+rVV10 relaxation, perturbation theory with a field and Allen–Feldman sums in our DFT code (100 atoms): 412 s on 16 vCPUs (AMD EPYC)."]}